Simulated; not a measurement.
{"formula": "Co(C10H8N2)(C2O4)", "space_group": "C2", "property": "lattice thermal conductivity", "of": {"temperature_K": 600}, "method": {"name": "the phonons' Boltzmann equation by relaxation times, with three-phonon and isotope scattering but none by spins, and wave-like tunnelling between branches, on forces from r²SCAN+rVV10", "program": "The DFT code and phono3py 4.13, with our own scripts for the force constants", "known_error": "In our tests near 300 K, some in PBEsol, crystals that were too anharmonic for this method or had imaginary modes came out at 0.3 to 4 times the measured value."}, "notes": ["The forces are those of the antiferromagnetic state that was calculated, at 0 K. Heat that the spins carry is left out, and so is their scattering of phonons. That scattering would lower the lattice's part, above all where the spins are disordered. In our test at 300 K, MnF₂, MnO and MnTe, and NiO and Fe₂O₃ with a U, came out at 0.7 to 1.4 times their measured conductivities, but Cr₂O₃ at 3.4 times.", "Hydrogen's zero-point motion is large, and its effect on the force constants is left out. An element's sites are numbered in the order in which the structure lists them.", "Wavevectors q are in the reciprocal axes of the conventional cell.", "The remaining notes are on the crystal's structure and ground state.", "Without a U, the gap in r²SCAN+rVV10 of a compound with moments on an open d shell can be several times too narrow.", "r²SCAN+rVV10 can choose the wrong magnetic order, or give one to a crystal that really has none."], "caution": "Some of these results are doubtful; see the notes after them.", "structure": {"cell": {"a": 15.517, "b": 5.387, "c": 10.79, "beta": 133.45}, "sites": [["N", "4c", 0.1863, 0, 0.187], ["H", "4c", 0.0835, 0.601, 0.7768], ["H", "4c", 0.0866, 0.4012, 0.3928], ["H", "4c", 0.1934, 0.9078, 0.3791], ["H", "4c", 0.1966, 0.093, 0.0122], ["Co", "2a", 0, 0.9991, 0], ["C", "4c", 0.001, 0.499, 0.0728], ["C", "4c", 0.0653, 0.5009, 0.5652], ["C", "4c", 0.1287, 0.554, 0.7361], ["C", "4c", 0.1305, 0.4478, 0.5225], ["C", "4c", 0.2468, 0.9497, 0.3509], ["C", "4c", 0.2485, 0.0512, 0.1456], ["O", "4c", 0.0021, 0.2917, 0.127], ["O", "4c", 0.0023, 0.7065, 0.1271]], "relaxed_in": "r²SCAN+rVV10", "starting_structure": "a measured one from the Crystallography Open Database"}, "values": {"conductivity_W_per_m_K": null}, "ground_state": {"method": "r²SCAN+rVV10", "program": "dft", "energy_above_hull_meV_per_atom": 207, "magnetic_order": "antiferromagnetic"}, "notes_on_the_results": {"notes": ["The conductivity isn't settled, since the fitted force constants give imaginary phonons, among them a long sound wave of 7i cm⁻¹ at q = (0, 1/7, 0) (in the Brillouin zone of C2), with 47% of its kinetic energy on C, 21% on O (11% on O1 and 10% on O2) and 20% on Co, which may be the fit's error or a real instability.", "With the imaginary modes simply left out, phono3py gives 1.5 W/(m K) at 600 K, as a mean over directions, with principal values from 0.84 to 2.6. That is by relaxation times and tunnelling, and without four-phonon scattering. It may be far off, and counts as no value. In our test in DFT, five real crystals with modes of up to 110i cm⁻¹ came out at 0.3 to 1.9 times their measured conductivities.", "In its harmonic spectrum, by frozen waves, a mode at Γ or on the zone's boundary is too soft, beside the calculation's noise, to be sure of its frequency or that it's real.", "The remaining notes are on the crystal's structure and ground state.", "The crystal's structure is within 0.1 Å of space group I222.", "The crystal's relaxation began in space group Imm2 with 27 atoms in the primitive cell, and didn't keep that symmetry."]}, "run_times": {"this_property": ["Drawing of randomly displaced supercells: 7 s on 4 vCPUs (AMD EPYC).", "r²SCAN+rVV10 single point, 74 runs (spin-polarised): from 31 s (162 atoms, 2 k-points) to 6.1 min (270 atoms, 2×2×2 k-mesh) on 16 vCPUs, summing to 1.9 h.", "PBEsol+U single point, 2 runs (54 atoms, 25 k-points, spin-polarised): 22 to 24 s each on 16 vCPUs (AMD EPYC).", "PBEsol+U search for the lowest filling of the orbitals (54 atoms, 5 k-points, spin-polarised, light settings): 9.1 min on 4 vCPUs (AMD EPYC).", "PBEsol+U relaxation, 2 runs (54 atoms, spin-polarised): 46 s (25 k-points, 8 steps) and 83 s (80 k-points, 2 steps) on 16 vCPUs (AMD EPYC).", "PBEsol+U single point with band energies, 2 runs (54 atoms, 80 k-points, spin-polarised): 65 s (bands at 24 k-points) and 87 s (bands at 38 k-points) on 16 vCPUs (AMD EPYC).", "PBEsol+U DFPT permittivity and Born charges with their ground state (54 atoms, 24 k-points, 24-point k-mesh for the field's response in a reduced basis, spin-polarised): 9.5 min on 16 vCPUs (AMD EPYC).", "phono3py, harmonic phonons, after a fit of force constants to given forces (27 atoms, 270 q-points): 19 min on 16 vCPUs (AMD EPYC).", "phono3py, phonon Boltzmann transport by relaxation times with three-phonon scattering, after a fit of force constants to given forces (27 atoms, 270 q-points): 28 min on 16 vCPUs (AMD EPYC).", "Together these used 48 vCPU-hours."]}}